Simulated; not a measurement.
{"formula": "Ba2Cu3O6", "space_group": "P2/m", "property": "electric field gradients and quadrupole couplings", "method": {"name": "r²SCAN", "program": "dft", "known_error": "In our tests on 74 crystals, none a known magnet or with a U, 83 quadrupole couplings lay typically 10% from the measured ones, but small ones can be far off, and in four salts with nearly degenerate d orbitals Fe's Mössbauer splittings were mostly 1.6 to 3 times too large."}, "notes": ["The gradients are for atoms at rest. Vzz is the tensor's principal value of largest size. A coupling is the size of eQVzz/h, for the isotope's tabulated quadrupole moment Q (Stone, IAEA, INDC(NDS)-0833, 2021). A site's number counts its element's sites in the structure's order.", "The gradients are those of the magnetic state, whose order, uneven filling of the orbitals or slight distortion can give a site a gradient or an asymmetry that the structure's symmetry forbids. Where it makes a site's atoms differ, the largest is given. An NQR line leaves out the hyperfine field of that order, which would split it.", "The remaining notes are on the crystal's structure and ground state.", "r²SCAN can choose the wrong magnetic order, or give one to a crystal that really has none."], "caution": "Some of these results are doubtful; see the notes after them.", "values": {"sites": {"Ba1": {"Vzz_1e21_V_per_m2": 19.4, "asymmetry": 0.46, "isotope": "137Ba", "quadrupole_coupling_size_MHz": 111, "highest_NQR_line_MHz": 57.3}, "Ba2": {"Vzz_1e21_V_per_m2": 16.9, "asymmetry": 0.52, "isotope": "137Ba", "quadrupole_coupling_size_MHz": 96.7, "highest_NQR_line_MHz": 50.5}, "Ba3": {"Vzz_1e21_V_per_m2": 12.6, "asymmetry": 0.28, "isotope": "137Ba", "quadrupole_coupling_size_MHz": 71.6, "highest_NQR_line_MHz": 36.3}, "Ba4": {"Vzz_1e21_V_per_m2": 18.1, "asymmetry": 0.44, "isotope": "137Ba", "quadrupole_coupling_size_MHz": 103, "highest_NQR_line_MHz": 53.2}, "Cu1": {"Vzz_1e21_V_per_m2": -2.28, "asymmetry": 0.51, "Vzz_axis": "along b", "isotope": "63Cu", "quadrupole_coupling_size_MHz": 12.1, "highest_NQR_line_MHz": 6.33}, "Cu2": {"Vzz_1e21_V_per_m2": -3.54, "asymmetry": 0.8, "Vzz_axis": "along b", "isotope": "63Cu", "quadrupole_coupling_size_MHz": 18.8, "highest_NQR_line_MHz": 10.4}, "Cu3": {"Vzz_1e21_V_per_m2": -9.8, "asymmetry": 0.09, "Vzz_axis": "at 90° to its shortest bond (to O)", "isotope": "63Cu", "quadrupole_coupling_size_MHz": 52.1, "highest_NQR_line_MHz": 26.1}, "Cu4": {"Vzz_1e21_V_per_m2": -10.6, "asymmetry": 0.09, "Vzz_axis": "along b", "isotope": "63Cu", "quadrupole_coupling_size_MHz": 56.5, "highest_NQR_line_MHz": 28.3}, "O1": {"Vzz_1e21_V_per_m2": 8.73, "asymmetry": 0.97, "isotope": "17O", "quadrupole_coupling_size_MHz": 5.41, "highest_NQR_line_MHz": 1.44}, "O2": {"Vzz_1e21_V_per_m2": -8.16, "asymmetry": 0.95, "isotope": "17O", "quadrupole_coupling_size_MHz": 5.05, "highest_NQR_line_MHz": 1.35}, "O3": {"Vzz_1e21_V_per_m2": 8.8, "asymmetry": 0.92, "isotope": "17O", "quadrupole_coupling_size_MHz": 5.45, "highest_NQR_line_MHz": 1.46}, "O4": {"Vzz_1e21_V_per_m2": -8.15, "asymmetry": 0.93, "isotope": "17O", "quadrupole_coupling_size_MHz": 5.04, "highest_NQR_line_MHz": 1.35}, "O5": {"Vzz_1e21_V_per_m2": -10.4, "asymmetry": 0.2, "isotope": "17O", "quadrupole_coupling_size_MHz": 6.44, "highest_NQR_line_MHz": 1.92}, "O6": {"Vzz_1e21_V_per_m2": -9.87, "asymmetry": 0.13, "isotope": "17O", "quadrupole_coupling_size_MHz": 6.11, "highest_NQR_line_MHz": 1.83}}}, "structure": {"cell": {"a": 8.202, "b": 7.403, "c": 12.619, "beta": 115.54}, "sites": [["Ba", "2m", 0.0965, 0, 0.2472], ["Ba", "2m", 0.4594, 0, 0.7503], ["Ba", "2n", 0.2007, 0.5, 0.7465], ["Ba", "2n", 0.2386, 0.5, 0.2492], ["Cu", "2i", 0, 0.2497, 0], ["Cu", "2k", 0, 0.2555, 0.5], ["Cu", "4o", 0.3354, 0.248, 0.5], ["Cu", "4o", 0.3337, 0.2516, 0.0003], ["O", "4o", 0.1034, 0.2695, 0.3877], ["O", "4o", 0.1002, 0.2641, 0.8886], ["O", "4o", 0.2472, 0.2548, 0.6088], ["O", "4o", 0.248, 0.2348, 0.1119], ["O", "4o", 0.4287, 0.2528, 0.8932], ["O", "4o", 0.4274, 0.2302, 0.3908]], "relaxed_in": "r²SCAN", "starting_structure": "a calculated one from the Materials Project"}, "ground_state": {"method": "r²SCAN", "program": "dft", "energy_above_hull_meV_per_atom": 0, "magnetic_order": "antiferromagnetic"}, "notes_on_the_results": {"notes": ["By Löwdin's projections, Cu2's d orbitals hold 9.29 electrons, and dxy + dx²−y² − (dxz + dyz)/2 − dz² is −0.54, with z along the axis of Vzz; Cu3's d orbitals hold 9.16 electrons, and dxy + dx²−y² − (dxz + dyz)/2 − dz² is −0.67, with z along the axis of Vzz; Cu4's d orbitals hold 9.16 electrons, and dxy + dx²−y² − (dxz + dyz)/2 − dz² is −0.68, with z along the axis of Vzz. These counts move charge from anions to cations, so they compare only between sites with like neighbours, and to about 0.03 electron. A positive imbalance makes Vzz more positive, but uneven p orbitals, which aren't counted, often outweigh it.", "Where the asymmetry is near 1, Vzz's sign and axis say little.", "The remaining notes are on the crystal's structure and ground state.", "The crystal's relaxation moved far from the starting structure.", "Without a U, the gap in r²SCAN of a compound with moments on an open d shell can be several times too narrow."]}, "run_times": {"this_property": ["r²SCAN single point with electric field gradients (44 atoms, 60 k-points, spin-polarised): 3.2 min on 16 vCPUs (AMD EPYC).", "r²SCAN single point (44 atoms, 60 k-points, spin-polarised): 4.7 min on 16 vCPUs (AMD EPYC).", "Together these used 2.1 vCPU-hours."]}}